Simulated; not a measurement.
{"material": "bilayer Nb₂Te₆I", "family": "van der Waals bilayers", "design": {"layer": "Nb2Te6I"}, "joint": "bilayer Nb₂Te₆I", "method": "Two layers in vacuum, at 0 K, with their atoms and lattice relaxed in r²SCAN+rVV10 (PAW, 500 eV, and 700 eV for the lattice). They are also pressed up to 1.2 Å closer and relaxed again, and the lower minimum is kept. Stiffnesses are those between the layers' centres of mass, with each plane of atoms free to move as a whole, and that for shear is the mean of two directions. The parted layers keep the joint's lattice. Where a crystal has two unlike gaps that alternate, only one is calculated. Band gaps are found on a k-mesh, where any spin–orbit shift is r²SCAN's, and any shift to HSE06 is interpolated from a mesh that may be coarser. Energies and forces have no spin–orbit coupling or dipole correction. No other stacking, magnetic order or charge-density wave is sought.", "check_against_measurements": {"summary": "Against the shear modes of few-layer graphene, hBN and 18 stacks of chalcogenides, measured by Raman scattering or pump and probe, the mean shear stiffness was 38% off in a change between two of them, and it met the check's bar only without Bi₂Te₃ (Zhao et al., 2014), which had been set aside beforehand. It was too low in every case, and by 26 to 62% in the tellurides, among them MnBi₂Te₄ (Bartram et al., 2022), the only magnet or ternary, and one crystal's softer direction was threefold off (Froehlicher et al., 2017). Against breathing modes the normal stiffness was too low in 17 of 20 crystals, and most of its error is from Bi₂Te₃ and MnBi₂Te₄, whose measurements others contradict. The gap was 0.15 Å wider on average than 26 bulk crystals' (Crystallography Open Database), or 0.08 Å without the four whose outermost atoms are pnictogens. The work of separation missed its bar, and at 0.19 J/m² off in a change did no better than predicting none.", "properties": {"shear stiffness": {"bar": "met", "least_change_taken_as_resolved": "40%"}, "normal stiffness": {"bar": "missed, with an error in a change of 76% on all 20 crystals, against a bar of 28%, and 104% for predicting no change", "least_change_taken_as_resolved": "80%"}, "gap between the layers": {"bar": "missed, with an error in a change of 0.33 Å, against a bar of 0.15, and 0.64 for predicting no change", "least_change_taken_as_resolved": "0.35 Å"}}, "failed": {"work of separation": "an error in a change of 0.19 J/m², against a bar of 0.10 and 0.19 for predicting no change"}}, "start": "The layers began as they lie in a library's structure of the crystal, in space group 14, which a learned potential had relaxed. Their gap began at 1.90 Å. Once relaxed, they were pressed 1.2 Å closer and relaxed again, which led to the same energy, within 0.002 J/m².", "spins": "The calculation has no spin polarisation.", "k_mesh": [7, 6], "values": {"normal_stiffness_GPa_per_nm": 45.3, "breathing_mode_per_cm": 24.2, "breathing_mode_share_of_rigid_motion": 0.99, "shear_stiffness_GPa_per_nm": 15.2, "shear_modes_per_cm": [11.9, 15.8], "gap_between_outermost_nuclei_angstrom": 1.623, "nearest_atoms": "Te–Te", "nearest_distance_angstrom": 3.74, "work_of_separation_J_per_m2": 0.309, "rigid_pull_angstrom_and_J_per_m2": [[-0.3635, 0.0452], [-0.1835, 0.0098], [-0.0035, 0.0], [0.1765, 0.0066], [0.3565, 0.0231], [0.5365, 0.045], [0.7165, 0.0692], [0.8965, 0.0938], [1.0765, 0.1174]], "one_layer_as_it_lies_in_the_joint": {"method": "HSE06 plus r²SCAN's spin–orbit shift", "band_gap_eV": 1.18}, "bilayer": {"method": "r²SCAN+rVV10, as HSE06 gave no result, plus r²SCAN's spin–orbit shift", "band_gap_eV": 0.77}}, "structure_before_relaxing": {"lattice_angstrom": [[9.4287, 0.0, 0.0], [-5.7302, 9.0809, 0.0], [0.0, 0.0, 27.0]], "symbols": ["Nb", "Te", "Te", "Te", "Te", "Nb", "Te", "Te", "Nb", "Te", "Te", "I", "I", "Nb", "Te", "Te", "Te", "Te", "Nb", "Te", "Te", "Nb", "Te", "Nb", "Te", "Te", "Te", "Te", "Te", "I", "Te", "Nb", "I", "Te", "Te", "Te"], "positions_angstrom": [[-4.572, 7.907, 9.837], [1.384, 1.468, 8.758], [0.533, 0.255, 12.217], [2.314, 7.613, 11.147], [3.166, 8.826, 7.688], [-2.164, 5.725, 9.628], [4.499, 5.376, 8.542], [5.681, 5.875, 11.89], [8.27, 1.174, 10.069], [-1.799, 8.28, 10.857], [-3.021, 7.029, 7.355], [3.094, 3.212, 11.019], [0.605, 5.869, 8.887], [5.862, 3.356, 10.278], [-0.8, 3.705, 11.363], [-1.982, 3.206, 8.016], [5.497, 0.801, 9.048], [6.72, 2.051, 12.551], [0.691, 5.714, 16.931], [2.382, 4.795, 14.783], [0.465, 3.072, 15.853], [-1.717, 7.896, 16.722], [1.316, 4.285, 19.312], [3.008, 3.367, 17.163], [1.049, 8.246, 15.637], [-0.86, 6.592, 14.449], [3.233, 6.008, 18.242], [-0.133, 7.747, 18.984], [-2.082, 5.341, 17.952], [8.184, 1.328, 18.113], [2.65, 0.835, 18.458], [5.416, 1.185, 17.372], [-4.486, 7.752, 15.981], [3.831, 1.334, 15.11], [4.558, 2.489, 19.645], [5.781, 3.74, 16.143]], "layer": [0, 0, 0, 0, 0, 0, 0, 0, 0, 0, 0, 0, 0, 0, 0, 0, 0, 0, 1, 1, 1, 1, 1, 1, 1, 1, 1, 1, 1, 1, 1, 1, 1, 1, 1, 1]}, "structure": {"lattice_angstrom": [[9.2641, 0.0348, 0.0], [-5.5967, 8.9017, 0.0], [0.0, 0.0, 27.0]], "symbols": ["Nb", "Te", "Te", "Te", "Te", "Nb", "Te", "Te", "Nb", "Te", "Te", "I", "I", "Nb", "Te", "Te", "Te", "Te", "Nb", "Te", "Te", "Nb", "Te", "Nb", "Te", "Te", "Te", "Te", "Te", "I", "Te", "Nb", "I", "Te", "Te", "Te"], "positions_angstrom": [[-4.447, 7.755, 9.974], [1.374, 1.471, 8.896], [0.499, 0.244, 12.349], [2.287, 7.457, 11.27], [3.155, 8.699, 7.823], [-2.086, 5.617, 9.775], [4.41, 5.269, 8.679], [5.588, 5.75, 12.027], [8.118, 1.178, 10.197], [-1.699, 8.14, 11.005], [-2.95, 6.894, 7.529], [2.999, 3.136, 11.218], [0.665, 5.808, 8.892], [5.754, 3.309, 10.44], [-0.727, 3.661, 11.498], [-1.922, 3.178, 8.191], [5.371, 0.82, 9.162], [6.616, 2.044, 12.69], [0.688, 5.611, 16.807], [2.333, 4.712, 14.654], [0.453, 2.989, 15.734], [-1.676, 7.742, 16.564], [1.321, 4.231, 19.18], [2.984, 3.322, 17.03], [1.107, 8.13, 15.506], [-0.814, 6.477, 14.313], [3.208, 5.94, 18.107], [-0.089, 7.646, 18.813], [-2.059, 5.253, 17.842], [8.095, 1.374, 18.111], [2.576, 0.8, 18.325], [5.345, 1.184, 17.228], [-4.431, 7.569, 15.785], [3.754, 1.282, 14.976], [4.48, 2.461, 19.475], [5.731, 3.707, 15.999]], "layer": [0, 0, 0, 0, 0, 0, 0, 0, 0, 0, 0, 0, 0, 0, 0, 0, 0, 0, 1, 1, 1, 1, 1, 1, 1, 1, 1, 1, 1, 1, 1, 1, 1, 1, 1, 1]}, "run_times": ["r²SCAN+rVV10 relaxation of the lattice in the DFT code, 2 runs (36 atoms): 1,566 to 2,205 s each on 16 vCPUs (AMD EPYC).", "r²SCAN+rVV10 relaxation, 3 runs (18 to 36 atoms): 169 to 665 s each on 16 vCPUs (AMD EPYC, Intel Xeon).", "r²SCAN+rVV10 single points, 28 runs (36 atoms): 317 to 1,138 s each on 16 vCPUs (AMD EPYC, Intel Xeon).", "r²SCAN+rVV10 band edges, 4 runs (18 to 36 atoms): 91 to 227 s each on 16 vCPUs (AMD EPYC, Intel Xeon).", "r²SCAN spin–orbit band edges, 2 runs (18 to 36 atoms): 194 to 1,029 s each on 60 vCPUs (AMD EPYC).", "HSE06 band edges (18 atoms): 1,968 s on 16 vCPUs (Intel Xeon).", "a step, with no result as it stopped with an error, 2 runs: 29 to 33 s each on 16 vCPUs (AMD EPYC, Intel Xeon)."]}